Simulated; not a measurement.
{"formula": "CuAgAl", "space_group": "P2_1/m", "property": "optical response and colour of a metal", "method": {"name": "r²SCAN", "program": "dft", "known_error": "In our tests on 21 metals, its reflectance near 633 nm missed the measured one by 4 percentage points in the median, but by 19 to 28 in copper, TiN and AuAl₂, and in an earlier test by 38 in VN."}, "notes": ["The spectrum is that of independent particles, without local fields or spin–orbit coupling. The free electrons' damping isn't calculated, but taken as 0.1 eV. The transitions between bands are smeared by 0.1 eV, and their lifetimes, which would smooth peaks and dips, are left out.", "A reflectance is a flat surface's at normal incidence, and the colour is that of its mirror reflection in daylight. They and ε are means over polarisations. The film is free-standing and has that mean ε, and the sunlight is AM1.5G. The sphere is far smaller than the wavelength, and a value for a range is a mean over photon energy. The dip is the lowest clear local minimum from 390 to 750 nm, and its place is only rough.", "r²SCAN puts the filled d bands of Cu and Ag too high, so any transitions from them begin too low, in a true metal by some tenths of an eV.", "The lowest plasmon is taken as the first energy at which ε₁ rises through zero with an ε₂ under 2, or under 5 if that zero is sharp. The strongest peak of energy loss can lie far higher. Over 8 eV ε₁ often grazes zero, so the plasmon can be many eV wide, and another zero could have counted. Its energy hasn't been tested against measurement."], "values": {"unscreened_plasma_energy_of_free_electrons_eV": 7.52, "least_unscreened_plasma_energy_over_polarisations_eV": 6.86, "polarisation_of_plasmon_and_onset": "in the direction in which the crystal conducts best", "lowest_plasmon_eV": 13.03, "interband_onset_eV": null, "reflectance_percent": {"450 nm": 54, "550 nm": 49, "633 nm": 61, "650 nm": 63}, "permittivity_at_633_nm": {"ε1": -6.3, "ε2": 11}, "dip_in_reflectance": {"wavelength_nm": 530, "reflectance_percent": 47}, "interband_ε2": {"0.5 eV": 38, "0.75 eV": 34, "1 eV": 28, "1.25 eV": 19, "1.5 eV": 12, "2 eV": 11, "3 eV": 16, "5 eV": 4.3}, "plasmonic_quality_−ε1/ε2_at_633_nm": 0.57, "colour_CIELAB": {"L*": 77, "a*": 10, "b*": -2, "C*": 10}, "sunlight_absorbed_by_an_opaque_piece_percent": 29, "daylight_through_a_10_nm_film_percent": 33, "width_of_hyperbolic_range_eV": 0.0, "absorption_of_a_small_sphere_in_water_um2_per_um3": {"400 to 700 nm": 18, "700 to 1350 nm": 3.4}, "mean_interband_ε2_from_800_to_2500_nm": 26}, "structure": {"cell": {"a": 4.722, "b": 4.39, "c": 4.802, "beta": 119.29}, "sites": [["Cu", "2e", 0.028, 0.25, 0.366], ["Ag", "2e", 0.3247, 0.25, 0.0089], ["Al", "2e", 0.6833, 0.25, 0.6642]], "relaxed_in": "r²SCAN", "starting_structure": "a calculated one from the Alexandria database"}, "ground_state": {"method": "r²SCAN", "program": "dft", "energy_above_hull_meV_per_atom": 86, "magnetic_order": "none"}, "notes_on_the_results": {"notes": ["The free electrons' plasma energy is 7.52 eV (7.9 along b, 7.7 at 18° from a and 6.9 at 11° from c). The plasmon is given for light polarised in the direction in which the crystal conducts best. With the transitions between bands, the lowest plasmon lies at 13.03 eV, where that polarisation's ε₁ rises through zero and ε₂, with the free electrons' part, is 1.4.", "Up to 8 eV, the mean ε₂ of the transitions between bands has a local peak of 16 at 2.8 eV. For light polarised in the direction in which the crystal conducts best, the ε₂ of the transitions between bands is already over 1 at 0.3 eV, the lowest energy that is looked at, so no onset is given. A clear window, in which it stays under 1 just above the plasmon, is looked for only where the plasmon lies under 5 eV.", "At 633 nm, by axis, ε is −8.7 + 7.3i at 29° from a, −6.8 + 13i along b and −3.5 + 13i at 58° from c. Depending on the polarisation, the reflectance runs from 54 to 69%, a contrast of 15 points.", "Between 0.5 and 5 eV, a small sphere of it in water absorbs with its most prominent peak at 2.19 eV, where its cross-section for each volume is 24 μm² per μm³ and ε is −2.8 + 5.9i for the polarisation that absorbs most. By 5 eV that cross-section has risen further, to 122. The sphere's plasmon needs ε₁ near −3.5 and a small ε₂.", "From 2.28 eV to 3.01 eV, ε₁ is negative for one polarisation and positive for another. But to count as hyperbolic it has to be larger in size than ε₂ in both, and no such range is 0.05 eV wide. Within that stretch it comes nearest at 2.61 eV, where ε is −5.1 + 19i at 58° from c and 3.8 + 14i at 29° from a."]}, "run_times": {"this_property": ["r²SCAN single point with independent-particle optics (6 atoms, 720 k-points, 360-point k-mesh for the optics, 70 bands, k·p interpolation between the k-points): 66 s on 4 vCPUs (Intel Xeon)."]}}